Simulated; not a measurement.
{"formula": "Ba2SrNpS6", "space_group": "P2_1/c", "property": "refractive index and optical absorption", "method": {"name": "r²SCAN+rVV10 by independent particles, moved to HSE06's gap, without excitons, local fields, phonons or spin–orbit coupling", "program": "dft", "known_error": "We have no test on magnets, and in our tests on 54 other crystals with direct gaps over 1.2 eV, it missed the refractive index measured below the gap by 3% on average."}, "notes": ["In a magnet one shift for all transitions is crude, and those within an ion's own shell, which colour many such crystals, are missing. With Np, spin–orbit coupling could lower the edge by anything from almost nothing to about 1.2 eV, and no value from this spectrum is corrected for that. If p, d or f levels of Np form a band edge, spin–orbit coupling mixes them, which can brighten a weak or forbidden transition, though not one that parity forbids, and can shrink the spread between polarisations. r²SCAN+rVV10 misplaces the f levels of Np, so the transitions from or to them are unreliable.", "Spin–orbit coupling, which is left out, splits a partly filled f shell, and may change the gap and this spectrum markedly.", "The onsets share the error of HSE06's gap. We have no test on such magnets, and in our tests on four magnetic dioxides of actinides HSE06 missed the measured gap by 0.3 eV on average.", "The remaining notes are on the crystal's structure and ground state.", "A partly filled 5f shell has several states in r²SCAN, and a calculation can end in one that is up to 0.1 eV per atom above the lowest, with another gap and another ranking of the magnetic orders.", "The ground state's moments on neptunium are the spins alone, without the orbital moments that spin–orbit coupling brings. The real moments on neptunium, and their order, may be quite different, or they may vanish.", "r²SCAN puts the filled 5f levels of neptunium too high and the empty ones too low, so the real gap may be much wider than r²SCAN's.", "r²SCAN+rVV10 can choose the wrong magnetic order, or give one to a crystal that really has none."], "values": {"refractive_index_at_long_wavelengths": 2.53, "electronic_permittivity": 6.39, "refractive_index_at_589_nm": 3.11, "refractive_index_at_589_nm_by_polarisation": {"at 59° from a": 2.92, "along b": 3.05, "at 25° from c": 3.35}, "birefringence_at_long_wavelengths": 0.03, "birefringence_at_589_nm": 0.427, "abbe_number": null, "onset_of_direct_absorption_at_1_per_μm_eV": 1.85, "onset_above_band_gap_eV": 0.12, "onset_of_direct_absorption_at_10_per_μm_eV": 1.98, "direct_absorption_at_589_nm_per_μm": 19, "efficiency_of_an_ideal_solar_cell_0.5_μm_thick_by_direct_absorption_percent": 25.3}, "structure": {"cell": {"a": 7.173, "b": 7.62, "c": 12.626, "beta": 124.69}, "sites": [["Ba", "4e", 0.2708, 0.0723, 0.7491], ["Sr", "2a", 0, 0, 0], ["Np", "2d", 0.5, 0, 0.5], ["S", "4e", 0.1685, 0.029, 0.2674], ["S", "4e", 0.258, 0.6793, 0.0472], ["S", "4e", 0.3797, 0.2168, 0.0541]], "relaxed_in": "r²SCAN+rVV10", "starting_structure": "a calculated one from the Alexandria database"}, "ground_state": {"method": "r²SCAN+rVV10", "program": "dft", "energy_above_hull_meV_per_atom": 98, "magnetic_order": "antiferromagnetic"}, "notes_on_the_results": {"notes": ["Every transition is moved up by 0.48 eV, which makes the least direct gap 1.76 eV, as in HSE06. The band gap in HSE06 is 1.73 eV, and without phonons nothing is absorbed between the two.", "The transition across r²SCAN+rVV10's least direct gap is weak: its Kane energy 2|p|²/m is 0.01 eV, as a mean over polarisations. Several states lie at each end, and the Kane energy is summed over those at one end. The first transition at that point whose mean Kane energy is 1 eV or more lies 2.00 eV higher.", "Some polarisation reaches 1 per μm at 1.77 eV, and at 1.89 eV all of them do, a spread of 0.12 eV. The first polarisation lies at 58° from a and the last at 4° from c, 71° apart.", "Up to 9 eV, the mean ε₂, smoothed by 0.1 eV, has peaks of 5.6 at 2.3 eV, 3.8 at 3.3 eV, 6.1 at 4.3 eV and 5.9 at 6.2 eV.", "Light of 589 nm lies above the direct gap, so the index there is the real part of a complex one, which we haven't tested and which can change fast with the wavelength. The mean index doesn't rise from 656 nm to 486, where it is 3.26 and 2.31, so it has no Abbe number.", "Sunlight (AM1.5G) offers 21.7 mA/cm² above the band gap of 1.73 eV, of which a film 500 nm thick on a mirror, with no reflection at its front, absorbs 19.2. With only the radiative loss of a perfect absorber with that gap, a film's efficiency would be 25.3%."]}, "run_times": {"this_property": ["HSE06 single point with band energies (40 atoms, 9 k-points, bands at 7 k-points, spin-polarised): 40 min on 32 vCPUs (Intel Xeon).", "PBEsol+U single point, 2 runs (40 atoms, 2 k-points, spin-polarised): 45 to 52 s each on 4 vCPUs (Intel Xeon).", "PBEsol+U search for the lowest filling of the orbitals (40 atoms, 2 k-points, spin-polarised, light settings): 65 s on 4 vCPUs (Intel Xeon).", "HSE06 single point (40 atoms, 9 k-points, spin-polarised): 11 min on 32 vCPUs (Intel Xeon).", "r²SCAN+rVV10 single point with independent-particle optics, 2 runs (40 atoms, 36 k-points, spin-polarised): 5.2 min (1 k-point for the optics, 169 empty bands) and 1.7 h (308 empty bands, k·p interpolation between the k-points) on 16 vCPUs (Intel Xeon).", "Together these used 55 vCPU-hours."]}}